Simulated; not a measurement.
{"material": "amorphous Ga₃₁In₂₉Sn₂₁Zn₁₉ oxide", "family": "amorphous oxide semiconductors", "design": {"base": "In", "second": "Ga", "second_percent": 31, "third": "Zn", "third_percent": 19, "fourth": "Sn", "fourth_percent": 21}, "nominal_atomic_percent": {"Ga": 12.35, "In": 11.55, "O": 60.16, "Sn": 8.37, "Zn": 7.57}, "method": "One cell of this glass, which learned potentials quenched from the melt and DFT then relaxed. One cell's values scatter about the glass's. Springs kept the hot anions from pairing. So fast a quench leaves more disorder than a real glass has, and the composition may really crystallise or unmix. VASP then calculated the cells in r²SCAN+rVV10 at one k-point, without spin. A cell counts as relaxed if no force is over 0.15 eV/Å. A learned potential proposes how the ions follow a strain or a field, and directions in which it slides are pinned. That can leave one cell's modulus a fifth too high. The moduli are Voigt's averages, an upper bound. Neighbours are counted within 1.32 times the cation's usual distance to its three nearest anions, and their means are over the cations. The mean bond length averages each kind of bond's median. The formation energy is from the elements' crystals and molecules, whose runs had their own cutoff and k-meshes, with no correction. The electrons' responses are plain r²SCAN's. ε∞ is from our DFT code, by perturbation theory on a 3×3×3 mesh, with the cells as VASP had relaxed them. The ions' part of κ is VASP's, with Born charges from a finite field at one k-point. The spectrum is VASP's, of independent electrons on a 3×3×3 mesh, with the empty bands raised by HSE06's shift. Tauc's line is fitted where α is 30,000 to 200,000 per cm, and no gap is given where it ends well below the cells' lowest transitions. The index is at 633 nm, from our DFT code's ε∞, with that spectrum's dispersion.", "check_against_measurements": {"summary": "Against measurements on dense films and bulk glasses of oxides and oxynitrides, this method's mean error, and its root-mean-square error in a change, were: density 1% low and 5% (45 cases); Young's modulus 18% low and 21% (29 cases); index 1% high and 3% (34 cases); dielectric constant κ 3% low and 37% (76 cases); Tauc gap 13% low and 23% (31 cases, and 1 with no value). Over amorphous materials of all sorts, they were 1% high and 2% for 50 bond lengths, and 1% high and 13% for 53 coordination numbers. No formation energy or thermal conductivity was compared. Those cases had ε∞ from VASP's finite field at one k-point, so the index and κ with our DFT code's ε∞ haven't been compared with measurements.", "properties": {"density": {"bar": "met", "least_change_taken_as_resolved": "12%"}, "Young's modulus": {"bar": "missed, with an error in a change of 21% (23% among films), against a bar of 11% and 64% for predicting no change", "least_change_taken_as_resolved": "26%"}, "refractive index": {"bar": "missed, with an error in a change of 4.1% among films, against a bar of 3.5% and 19% for predicting no change", "least_change_taken_as_resolved": "7%"}, "dielectric constant κ": {"bar": "missed, with an error in a change of 37% (45% among films), against a bar of 15% and 90% for predicting no change", "least_change_taken_as_resolved": "57%"}, "mean bond length": {"bar": "missed, with an error in a change of 2.7% among films, against a bar of 2% and 22% for predicting no change", "least_change_taken_as_resolved": "4%"}, "mean coordination number": {"bar": "missed, with an error in a change of 13% (15% among films), against a bar of 10% and 69% for predicting no change", "least_change_taken_as_resolved": "17%"}}}, "atoms_in_the_cell": {"Ga": 13, "In": 11, "O": 61, "Sn": 9, "Zn": 7}, "density_g_per_cm3": 6.249, "youngs_modulus_gpa": 113.669, "mean_coordination": 5.35, "mean_bond_length_angstrom": 2.05, "formation_energy_ev_per_atom": -1.816, "static_dielectric_constant": 14.298, "refractive_index": 2.103, "bulk_modulus_gpa": 104.541, "shear_modulus_gpa": 43.096, "electronic_dielectric_constant": 4.209, "hse06_gap_between_levels_at_gamma_ev": 2.388, "failures": [], "structure_from_the_learned_potential": {"cubic_cell_side_angstrom": 10.758, "positions_angstrom": {"Ga": [[9.039, 8.762, 5.456], [2.424, 1.006, 8.58], [6.392, 8.123, 6.21], [9.174, 0.824, 7.89], [2.975, 3.212, 6.066], [4.935, 9.019, 1.091], [6.208, 1.623, 8.241], [3.865, 6.135, 5.309], [1.574, 2.291, 0.599], [3.235, 4.781, 10.184], [3.373, 6.835, 2.048], [9.481, 2.669, 10.704], [5.735, 1.094, 2.667]], "In": [[5.375, 9.29, 8.747], [7.743, 10.601, 10.744], [10.412, 8.854, 8.414], [4.577, 1.835, 10.699], [5.904, 0.378, 5.56], [0.066, 3.446, 7.414], [2.827, 8.997, 6.703], [5.444, 5.496, 8.199], [6.016, 3.641, 5.48], [0.777, 8.445, 3.708], [8.832, 5.841, 4.624]], "O": [[1.606, 10.519, 7.511], [1.696, 1.874, 4.753], [6.962, 4.592, 7.117], [5.322, 2.835, 1.756], [8.229, 3.311, 1.141], [1.905, 9.87, 4.831], [2.843, 3.0, 10.276], [4.47, 0.321, 3.819], [1.408, 0.794, 10.291], [7.927, 7.449, 3.249], [4.089, 3.075, 4.499], [3.467, 7.997, 0.552], [8.991, 9.037, 0.902], [0.233, 3.514, 0.63], [3.506, 6.083, 8.925], [6.978, 4.867, 4.053], [9.538, 2.529, 8.922], [9.788, 9.582, 3.947], [10.328, 5.39, 7.826], [5.47, 7.014, 5.12], [4.917, 9.552, 6.568], [8.132, 7.207, 6.18], [6.639, 2.178, 10.018], [10.464, 7.275, 5.127], [4.248, 0.821, 8.946], [2.108, 2.603, 7.621], [9.513, 4.005, 5.585], [6.436, 8.659, 0.002], [9.613, 1.035, 0.901], [4.19, 4.741, 6.468], [7.333, 0.25, 2.1], [10.095, 4.974, 3.189], [6.779, 1.851, 4.228], [7.646, 1.398, 6.954], [5.048, 4.172, 9.839], [8.98, 7.479, 9.095], [6.599, 5.96, 1.297], [4.115, 5.64, 3.503], [3.621, 5.156, 1.199], [10.245, 1.636, 6.577], [2.772, 1.895, 1.978], [7.428, 5.527, 9.683], [6.054, 7.49, 7.936], [1.444, 4.387, 5.736], [2.505, 7.268, 5.544], [1.552, 6.982, 2.435], [9.559, 10.526, 9.411], [9.846, 1.965, 3.796], [1.282, 10.133, 2.198], [4.857, 7.971, 2.606], [3.4, 8.983, 8.775], [1.248, 7.604, 7.903], [4.886, 0.089, 1.123], [9.718, 9.867, 6.78], [9.653, 6.096, 0.598], [7.241, 9.506, 5.262], [0.726, 8.632, 10.301], [1.675, 4.129, 2.798], [1.468, 5.824, 10.524], [5.155, 2.062, 6.729], [6.854, 10.658, 8.85]], "Sn": [[0.089, 10.233, 0.495], [0.31, 3.487, 4.237], [6.679, 4.161, 0.249], [6.169, 6.52, 3.242], [7.991, 7.18, 0.126], [0.476, 5.4, 1.62], [2.487, 0.514, 3.457], [2.354, 7.586, 9.669], [3.656, 3.756, 2.692]], "Zn": [[0.622, 0.306, 5.865], [0.876, 6.313, 6.411], [8.277, 9.327, 2.792], [8.524, 1.834, 2.497], [8.32, 5.925, 7.763], [10.44, 6.047, 9.581], [8.647, 2.185, 5.382]]}}, "structure_relaxed_by_dft": {"cubic_cell_side_angstrom": 10.747, "positions_angstrom": {"Ga": [[9.028, 8.751, 5.448], [2.418, 1.0, 8.58], [6.383, 8.12, 6.212], [9.159, 0.824, 7.872], [2.986, 3.194, 6.065], [4.927, 9.016, 1.093], [6.197, 1.619, 8.23], [3.847, 6.124, 5.309], [1.554, 2.269, 0.613], [3.224, 4.762, 10.164], [3.37, 6.824, 2.047], [9.464, 2.684, 10.696], [5.736, 1.104, 2.662]], "In": [[5.356, 9.298, 8.743], [7.734, 10.609, 10.724], [10.399, 8.847, 8.401], [4.574, 1.836, 10.687], [5.898, 0.379, 5.551], [0.072, 3.443, 7.412], [2.819, 8.993, 6.686], [5.442, 5.492, 8.192], [6.015, 3.639, 5.477], [0.777, 8.437, 3.707], [8.822, 5.829, 4.623]], "O": [[1.588, 10.503, 7.51], [1.713, 1.878, 4.756], [6.957, 4.574, 7.115], [5.326, 2.843, 1.758], [8.211, 3.31, 1.162], [1.909, 9.862, 4.829], [2.827, 2.975, 10.268], [4.475, 0.313, 3.819], [1.407, 0.77, 10.284], [7.916, 7.453, 3.256], [4.102, 3.07, 4.489], [3.472, 7.978, 0.538], [8.991, 9.037, 0.907], [0.232, 3.523, 0.635], [3.504, 6.07, 8.904], [6.969, 4.866, 4.047], [9.539, 2.53, 8.911], [9.789, 9.589, 3.944], [10.315, 5.382, 7.823], [5.46, 7.001, 5.124], [4.91, 9.549, 6.562], [8.118, 7.198, 6.18], [6.657, 2.15, 10.022], [10.45, 7.268, 5.118], [4.255, 0.801, 8.938], [2.11, 2.606, 7.628], [9.505, 4.0, 5.579], [6.44, 8.665, 0.011], [9.626, 1.047, 0.903], [4.189, 4.731, 6.472], [7.329, 0.25, 2.09], [10.08, 4.971, 3.184], [6.792, 1.859, 4.221], [7.628, 1.41, 6.93], [5.046, 4.135, 9.821], [8.96, 7.479, 9.078], [6.573, 5.975, 1.299], [4.107, 5.631, 3.501], [3.637, 5.143, 1.188], [10.241, 1.644, 6.565], [2.77, 1.89, 1.988], [7.417, 5.512, 9.685], [6.033, 7.49, 7.946], [1.457, 4.393, 5.731], [2.49, 7.275, 5.511], [1.543, 6.978, 2.429], [9.55, 10.52, 9.403], [9.87, 1.962, 3.776], [1.293, 10.116, 2.199], [4.846, 7.981, 2.621], [3.385, 8.976, 8.756], [1.243, 7.59, 7.888], [4.874, 0.101, 1.119], [9.709, 9.866, 6.768], [9.639, 6.102, 0.603], [7.233, 9.507, 5.242], [0.725, 8.61, 10.288], [1.677, 4.132, 2.798], [1.474, 5.811, 10.52], [5.125, 2.059, 6.719], [6.867, 10.634, 8.817]], "Sn": [[0.087, 10.207, 0.503], [0.32, 3.492, 4.237], [6.66, 4.165, 0.271], [6.158, 6.523, 3.245], [7.983, 7.182, 0.122], [0.473, 5.396, 1.619], [2.494, 0.512, 3.462], [2.35, 7.572, 9.65], [3.652, 3.751, 2.689]], "Zn": [[0.61, 0.298, 5.856], [0.875, 6.301, 6.401], [8.265, 9.334, 2.799], [8.525, 1.827, 2.501], [8.315, 5.907, 7.757], [10.433, 6.056, 9.571], [8.643, 2.172, 5.356]]}}, "run_times": ["r²SCAN response to a field in our DFT code, 4 runs (100 to 101 atoms): 27 to 30 s each on one H100."]}